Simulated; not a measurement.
{"material": "amorphous Hf₀.₉Al₀.₁O₁.₉₅ on Si", "family": "amorphous insulators on silicon, germanium and other cubic channels", "design": {"channel": "Si", "host": "Hf", "guest": "Al", "share": 0.1, "nitrogen": 0}, "what": "one cell of amorphous Hf₀.₉Al₀.₁O₁.₉₅", "formula": "Al4Hf31O68", "method": "Quenched from the melt with the learned potential PET-MAD, which also gave the vibrations, and relaxed with its cell in r²SCAN (our DFT code). The gap with vibrations is from one snapshot, so its difference from the gap at rest is noisy. A gap is at Γ. It passes over one filled level for every 20 anions, and up to as many empty ones that are spread over fewer than ten atoms. The optical permittivity is from r²SCAN in VASP.", "check_against_measurements": {"summary": "This method failed its check, against internal photoemission from one group on 12 channels and photoemission from seven groups on silicon. Between channels, a change in the insulator's conduction edge over the channel's valence edge was 0.68 eV off (root mean square), where 0.5 was allowed and predicting no change gives 0.70. A change of insulator was 0.69 eV off for electrons, against 0.64, and 0.87 for holes, against 0.92. Without silica, both were about twice as far off as predicting no change. Against internal photoemission, the conduction edges of insulators other than silica lay 0.5 eV too low on silicon, on average, and 0.5 eV too high on germanium. Barriers for holes were 0.7 eV too high on average, and Al₂O₃'s and HfO₂'s on silicon 0.9 to 2.3 eV too high. Nine of the alloy channels weren't compared, SiGe among them. The channel's gap, which the barrier for electrons subtracts, is unchecked, as are the density, the permittivity and the bonds.", "properties": {}}, "caveats": ["By our own rule, a cell is partly crystallised if its cations' strongest Bragg peak is over half a perfect crystal's. Glassy ones have 0.15 to 0.4 of it, and some lie between.", "The hybrid's gaps of these glasses can miss those of real films by about 2 eV either way. Silica's is 9.9 eV against a measured 8.9 (Afanas'ev and Stesmans, 2000)."], "quench_ps": 14.1, "partly_crystallised": false, "density_g_cm3": 8.626, "optical_permittivity_zz": 4.134, "gap_ev": {"r2scan": 4.695, "hse06": 5.797, "dielectric_dependent_pbe0": 6.482, "dielectric_dependent_pbe0_with_vibrations": 6.07}, "cations": {"Al": {"anions_around": 4.75, "median_bond_angstrom": 1.837}, "Hf": {"anions_around": 6.419, "median_bond_angstrom": 2.112}}, "largest_force_left_ev_angstrom": 0.04, "structure_from_learned_potential": {"lattice_angstrom": [[10.914, 0.0, 0.0], [0.0, 10.914, 0.0], [0.0, 0.0, 10.914]], "sites_fractional": [["O", 0.6304, 0.6241, 0.4966], ["Hf", 0.9195, 0.5708, 0.6709], ["Hf", 0.4341, 0.7458, 0.6278], ["Hf", 0.2143, 0.8952, 0.0473], ["O", 0.8133, 0.3795, 0.8886], ["O", 0.3704, 0.8062, 0.1208], ["O", 0.6336, 0.1779, 0.0859], ["Hf", 0.9745, 0.107, 0.1161], ["Hf", 0.246, 0.214, 0.9902], ["Hf", 0.4518, 0.4439, 0.1836], ["O", 0.4125, 0.5384, 0.6459], ["O", 0.3826, 0.2878, 0.0978], ["Hf", 0.3439, 0.035, 0.7545], ["Hf", 0.8041, 0.2741, 0.7303], ["O", 0.1406, 0.3046, 0.8448], ["O", 0.7872, 0.8074, 0.434], ["O", 0.2436, 0.9362, 0.8658], ["O", 0.2072, 0.7165, 0.9679], ["Hf", 0.7174, 0.3138, 0.1837], ["O", 0.9503, 0.1592, 0.7436], ["Hf", 0.5565, 0.7861, 0.0897], ["Al", 0.996, 0.1331, 0.4114], ["O", 0.3542, 0.2114, 0.8318], ["O", 0.2417, 0.377, 0.6164], ["O", 0.0444, 0.901, 0.7017], ["O", 0.0054, 0.4438, 0.3208], ["O", 0.7489, 0.5787, 0.765], ["Hf", 0.7453, 0.9568, 0.331], ["O", 0.8807, 0.0254, 0.4617], ["Hf", 0.0262, 0.6341, 0.3401], ["O", 0.0978, 0.9724, 0.1757], ["O", 0.9077, 0.5774, 0.4798], ["Hf", 0.7044, 0.6577, 0.3346], ["O", 0.5485, 0.293, 0.2705], ["O", 0.8552, 0.7486, 0.6673], ["O", 0.989, 0.2621, 0.5116], ["O", 0.885, 0.2873, 0.1077], ["Hf", 0.9381, 0.6751, 0.0417], ["O", 0.6608, 0.8471, 0.9394], ["O", 0.31, 0.483, 0.9], ["O", 0.6739, 0.8146, 0.2292], ["O", 0.313, 0.0628, 0.0806], ["Hf", 0.3707, 0.3914, 0.7664], ["O", 0.5555, 0.6695, 0.7485], ["O", 0.0029, 0.8334, 0.9449], ["O", 0.6181, 0.4349, 0.0834], ["Al", 0.1313, 0.8961, 0.3167], ["O", 0.8545, 0.0139, 0.2091], ["O", 0.4746, 0.1089, 0.5814], ["Al", 0.3324, 0.6159, 0.9889], ["O", 0.5271, 0.6374, 0.2409], ["O", 0.2202, 0.1192, 0.6312], ["Hf", 0.3255, 0.702, 0.2824], ["O", 0.3773, 0.4301, 0.3438], ["O", 0.3158, 0.5627, 0.1428], ["O", 0.8928, 0.6857, 0.2233], ["O", 0.3889, 0.6785, 0.4607], ["O", 0.5956, 0.0568, 0.3365], ["O", 0.3507, 0.9148, 0.6086], ["Hf", 0.3167, 0.4988, 0.4908], ["O", 0.9747, 0.3967, 0.719], ["O", 0.5984, 0.8646, 0.6359], ["O", 0.1467, 0.7513, 0.2211], ["O", 0.7681, 0.6433, 0.0013], ["O", 0.5407, 0.9743, 0.094], ["Hf", 0.9974, 0.4087, 0.9203], ["Hf", 0.6064, 0.5098, 0.6327], ["Hf", 0.1028, 0.2603, 0.667], ["Hf", 0.9603, 0.9966, 0.8433], ["O", 0.3017, 0.7271, 0.7449], ["O", 0.6821, 0.1683, 0.8185], ["Hf", 0.7026, 0.778, 0.7674], ["Hf", 0.8618, 0.392, 0.4305], ["O", 0.8454, 0.0538, 0.978], ["Hf", 0.6499, 0.5212, 0.9238], ["O", 0.0206, 0.2066, 0.2709], ["Hf", 0.6263, 0.0466, 0.6786], ["O", 0.3847, 0.1474, 0.355], ["O", 0.1126, 0.3057, 0.0711], ["Hf", 0.3051, 0.0353, 0.4721], ["O", 0.7509, 0.4782, 0.2981], ["O", 0.1978, 0.5889, 0.3835], ["Hf", 0.1323, 0.7496, 0.7925], ["O", 0.5132, 0.0118, 0.825], ["O", 0.5555, 0.4127, 0.7996], ["O", 0.0868, 0.0817, 0.9632], ["O", 0.7625, 0.2533, 0.3595], ["O", 0.7749, 0.4148, 0.5988], ["O", 0.7066, 0.1813, 0.5829], ["Hf", 0.6597, 0.0416, 0.9602], ["O", 0.1234, 0.033, 0.4201], ["O", 0.7882, 0.9578, 0.7527], ["O", 0.9989, 0.5039, 0.0841], ["Hf", 0.5691, 0.2181, 0.4481], ["Hf", 0.4692, 0.1278, 0.1841], ["Al", 0.0156, 0.3597, 0.1863], ["O", 0.0424, 0.805, 0.425], ["O", 0.9959, 0.5912, 0.8664], ["O", 0.2937, 0.886, 0.3533], ["O", 0.5248, 0.3694, 0.5376], ["O", 0.5007, 0.6317, 0.9844], ["O", 0.0822, 0.6464, 0.6511], ["Hf", 0.9302, 0.8685, 0.5504]]}, "structure_after_r2scan": {"lattice_angstrom": [[10.829, -0.242, -0.25], [-0.242, 10.928, 0.159], [-0.25, 0.159, 10.959]], "sites_fractional": [["O", 0.616, 0.6086, 0.5076], ["Hf", 0.9185, 0.5703, 0.6625], ["Hf", 0.4326, 0.7356, 0.6453], ["Hf", 0.2013, 0.8957, 0.0493], ["O", 0.904, 0.3213, 0.8985], ["O", 0.3639, 0.8134, 0.1227], ["O", 0.6271, 0.191, 0.0873], ["Hf", 0.9833, 0.1265, 0.1118], ["Hf", 0.2494, 0.2057, 0.9863], ["Hf", 0.4437, 0.4484, 0.1836], ["O", 0.4083, 0.5344, 0.6496], ["O", 0.3765, 0.2909, 0.1014], ["Hf", 0.3491, 0.0352, 0.7554], ["Hf", 0.8157, 0.2911, 0.7407], ["O", 0.1634, 0.2916, 0.8208], ["O", 0.7727, 0.8018, 0.448], ["O", 0.2437, 0.9311, 0.8642], ["O", 0.1869, 0.7151, 0.9733], ["Hf", 0.7123, 0.3279, 0.1887], ["O", 0.9525, 0.1576, 0.7301], ["Hf", 0.549, 0.7968, 0.1007], ["Al", 0.9883, 0.1234, 0.3842], ["O", 0.3625, 0.2044, 0.8394], ["O", 0.2321, 0.3775, 0.6022], ["O", 0.0324, 0.912, 0.7069], ["O", 0.9971, 0.453, 0.3041], ["O", 0.7446, 0.4693, 0.7836], ["Hf", 0.7539, 0.9573, 0.3406], ["O", 0.8901, 0.0083, 0.4795], ["Hf", 0.0211, 0.6406, 0.32], ["O", 0.0904, 0.9774, 0.1691], ["O", 0.9108, 0.5872, 0.4687], ["Hf", 0.6878, 0.6554, 0.3518], ["O", 0.5438, 0.2957, 0.2737], ["O", 0.8308, 0.7285, 0.681], ["O", 0.988, 0.2535, 0.488], ["O", 0.8757, 0.2932, 0.1309], ["Hf", 0.9523, 0.6704, 0.0152], ["O", 0.6546, 0.8573, 0.9591], ["O", 0.27, 0.4845, 0.8979], ["O", 0.6876, 0.8168, 0.2319], ["O", 0.3146, 0.0597, 0.0835], ["Hf", 0.3399, 0.388, 0.7686], ["O", 0.5814, 0.6463, 0.7616], ["O", 0.0078, 0.8403, 0.9387], ["O", 0.6109, 0.4533, 0.0866], ["Al", 0.1271, 0.9021, 0.3107], ["O", 0.8832, 0.0544, 0.2546], ["O", 0.4741, 0.0917, 0.5869], ["Al", 0.3168, 0.6205, 0.9807], ["O", 0.5175, 0.6522, 0.2494], ["O", 0.2263, 0.118, 0.6269], ["Hf", 0.3223, 0.7081, 0.2836], ["O", 0.3874, 0.444, 0.3481], ["O", 0.3093, 0.5639, 0.1381], ["O", 0.9011, 0.6824, 0.1843], ["O", 0.3833, 0.6871, 0.471], ["O", 0.6061, 0.0539, 0.3462], ["O", 0.3339, 0.8987, 0.6209], ["Hf", 0.3144, 0.5025, 0.4868], ["O", 0.9954, 0.404, 0.6951], ["O", 0.5854, 0.859, 0.6652], ["O", 0.1466, 0.7609, 0.2114], ["O", 0.7775, 0.6543, 0.9391], ["O", 0.545, 0.9818, 0.1088], ["Hf", 0.0553, 0.4195, 0.8986], ["Hf", 0.6035, 0.4846, 0.6404], ["Hf", 0.0964, 0.2446, 0.6429], ["Hf", 0.9578, 0.0066, 0.8428], ["O", 0.3078, 0.7087, 0.7729], ["O", 0.6929, 0.1747, 0.8221], ["Hf", 0.7077, 0.7849, 0.7977], ["Hf", 0.8689, 0.3941, 0.4263], ["O", 0.8478, 0.0497, 0.9932], ["Hf", 0.623, 0.5312, 0.9186], ["O", 0.0537, 0.2212, 0.262], ["Hf", 0.632, 0.0478, 0.6876], ["O", 0.3932, 0.1381, 0.3598], ["O", 0.1105, 0.2996, 0.0551], ["Hf", 0.3045, 0.026, 0.4764], ["O", 0.7415, 0.4889, 0.3033], ["O", 0.1941, 0.5909, 0.3742], ["Hf", 0.1367, 0.766, 0.7894], ["O", 0.5181, 0.0176, 0.8341], ["O", 0.5187, 0.4121, 0.8198], ["O", 0.093, 0.0813, 0.9621], ["O", 0.7562, 0.2608, 0.3634], ["O", 0.7809, 0.4207, 0.5825], ["O", 0.7101, 0.1789, 0.5861], ["Hf", 0.6594, 0.0535, 0.9716], ["O", 0.1253, 0.0345, 0.4106], ["O", 0.7843, 0.9572, 0.7691], ["O", 0.0197, 0.5041, 0.0629], ["Hf", 0.572, 0.2129, 0.4506], ["Hf", 0.4688, 0.1291, 0.1894], ["Al", 0.0231, 0.3684, 0.1745], ["O", 0.0254, 0.8093, 0.4015], ["O", 0.0107, 0.6006, 0.838], ["O", 0.2902, 0.8852, 0.3551], ["O", 0.5166, 0.3494, 0.5517], ["O", 0.4859, 0.6439, 0.9858], ["O", 0.0608, 0.695, 0.6285], ["Hf", 0.9352, 0.8412, 0.5535]]}, "run_times": ["r²SCAN and HSE06 on the channel's crystal in our DFT code (8 atoms): 26 s on 16 vCPUs (Intel Xeon).", "melt, quench and vibrations of the glass with PET-MAD, 6 runs (103 atoms): 2,058 to 2,235 s each on 4 vCPUs (AMD EPYC).", "r²SCAN relaxation of the glass in our DFT code, 6 runs (103 atoms): 117 to 565 s each on 16 vCPUs (AMD EPYC, Intel Xeon).", "levels of the glass in our DFT code, once with HSE06 and twice with dielectric-dependent PBE0, 6 runs (103 atoms): 446 to 1,844 s each on 16 vCPUs (AMD EPYC, Intel Xeon).", "melt and quench of the insulator on the channel with PET-MAD, 10 runs (216 atoms): 785 to 1,199 s each on 16 vCPUs (AMD EPYC, Intel Xeon).", "r²SCAN relaxation of the stack in our DFT code, 10 runs (216 atoms): 155 to 498 s each on 16 vCPUs (AMD EPYC, Intel Xeon)."]}